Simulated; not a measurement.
{"formula": "EuPd2Si2", "space_group": "I4/mmm", "property": "Bader charges", "method": {"name": "r²SCAN, with Bader's analysis of the density", "program": "our DFT code", "known_error": "In our tests on over 100 crystals, our DFT code's and VASP's mean charges of an element differed by 0.01 e in the median, and by about 0.3 e at most, in perchlorates, where our DFT code's match a calculation with all the electrons."}, "notes": ["A Bader charge is not an oxidation state: in a salt it's usually smaller, and in an alloy it also counts how the atoms share the space.", "Our own script averages the atoms' charges, and gives any maximum of the density on a bond between two like atoms of a non-metal or metalloid to those atoms.", "Electrons between the atoms, as in an electride, count as an atom's unless the density has a maximum there.", "The remaining notes are on the crystal's structure and ground state.", "r²SCAN puts Eu's filled 4f levels too high, which narrows the gap of a compound of divalent Eu or closes it, and its volume can be 5% too small. It also binds trivalent Eu too weakly, by about 0.6 eV for each Eu atom beyond its usual error, in our test against measurement.", "r²SCAN can choose the wrong magnetic order in a metal."], "caution": "The crystal's structure or ground state is in some doubt; see the notes after the results.", "structure": {"cell": {"a": 4.231, "c": 9.941}, "sites": [["Eu", "2a", 0, 0, 0], ["Pd", "4d", 0, 0.5, 0.25], ["Si", "4e", 0, 0, 0.3781]], "relaxed_in": "r²SCAN", "starting_structure": "a calculated one from the Materials Project"}, "values": {"mean_charges_e": {"Eu": 1.42, "Pd": -0.76, "Si": 0.05}, "mean_basin_volumes_Å3": {"Eu": 18.1, "Pd": 19.2, "Si": 16.2}}, "ground_state": {"method": "r²SCAN", "program": "our DFT code", "energy_above_hull_meV_per_atom": 0, "magnetic_order": "antiferromagnetic"}, "notes_on_the_results": {"notes": ["The remaining notes are on the crystal's structure and ground state.", "Learned potentials relaxed some other structures of this formula and put them higher, and DFT didn't calculate them, so one may still be lower."]}, "run_times": {"this_property": ["Our DFT code, r²SCAN single point with Bader charges (10 atoms, 576 k-points, spin-polarised): 55 s on 16 vCPUs (Intel Xeon)."]}}